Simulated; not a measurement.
{"formula": "Ta2NiIr", "space_group": "I4/mmm", "property": "Bader charges", "method": {"name": "r²SCAN, with Bader's analysis of the density", "program": "our DFT code", "known_error": "In our tests on over 100 crystals, our DFT code's and VASP's mean charges of an element differed by 0.01 e in the median, and by about 0.3 e at most, in perchlorates, where our DFT code's match a calculation with all the electrons."}, "notes": ["A Bader charge is not an oxidation state: in a salt it's usually smaller, and in an alloy it also counts how the atoms share the space.", "Our own script averages the atoms' charges, and gives any maximum of the density on a bond between two like atoms of a non-metal or metalloid to those atoms.", "Electrons between the atoms, as in an electride, count as an atom's unless the density has a maximum there.", "The values leave out spin–orbit coupling."], "values": {"mean_charges_e": {"Ta": 1.06, "Ni": -0.51, "Ir": -1.62}, "mean_basin_volumes_Å3": {"Ta": 13.5, "Ni": 12.8, "Ir": 20.1}}, "structure": {"cell": {"a": 3.943, "c": 7.708}, "sites": [["Ta", "4d", 0, 0.5, 0.25], ["Ni", "2a", 0, 0, 0], ["Ir", "2b", 0, 0, 0.5]], "relaxed_in": "r²SCAN", "starting_structure": "a calculated one from the Alexandria database"}, "ground_state": {"method": "r²SCAN", "program": "our DFT code", "energy_above_hull_meV_per_atom": 104, "magnetic_order": "none"}, "run_times": {"this_property": ["Our DFT code, r²SCAN single point with Bader charges (4 atoms, 3,456 k-points): 40 s on 4 vCPUs (Intel Xeon)."]}}